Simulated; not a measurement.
{"formula": "BaWF6", "space_group": "C2/m", "property": "electronic permittivity and Born charges", "method": {"name": "HSE06 perturbation theory, with the ions held, on the structure from r²SCAN+U (U = 3 eV on W), in its magnetic order", "program": "dft", "known_error": "In our tests of HSE06 on 15 magnetic insulators, beside four in which it gave no value or didn't finish, the electronic permittivity was typically 6% from the measured one, and no crystal's mean error was much over 10%, except in two compounds of Eu, whose values were 20 and 51% too high, but no tested crystal had a moment on a 4d or 5d metal."}, "notes": ["The indices and the reflectance, at normal incidence, hold well below the gap and above the vibrations, and the polarisability is by Clausius and Mossotti's relation. A single permittivity is a mean over directions, and the single index and the reflectance follow from the mean electronic permittivity. The principal indices are listed lowest first, and the birefringence is their spread.", "Tensors have x along a and y in the plane of a and b, and a Born tensor is that of the atom at its site's listed position, with a row for each direction of the field. An element's sites are numbered in the structure's order.", "The values leave out spin–orbit coupling.", "The remaining notes are on the crystal's structure and ground state.", "The gap in r²SCAN+U may be too narrow, but a U on Mo or W can also open a gap in a crystal that is really a metal.", "The magnetic orders were compared without spin–orbit coupling, which is strong on W, and can change which is lowest.", "r²SCAN+U can choose the wrong magnetic order, or give one to a crystal that really has none.", "With a U, an order of the d orbitals can distort a crystal far more than it really does."], "caution": "Some of these results are doubtful; see the notes after them.", "values": {"electronic_permittivity": 2.4, "refractive_index": 1.55, "principal_refractive_indices": [1.532, 1.534, 1.577], "birefringence": 0.045, "reflectance_below_the_gap": 0.046, "electronic_polarisability_Å3_per_formula_unit": 9.16, "electronic_permittivity_tensor": [[2.43, 0, 0.07], [0, 2.35, 0], [0.07, 0, 2.41]], "born_charges_e": [{"site": "Ba", "mean": 2.8, "tensor": [[2.76, 0, -0.03], [0, 2.74, 0], [-0.06, 0, 2.89]]}, {"site": "W", "mean": 4.13, "tensor": [[4.03, 0, 0.65], [0, 4.17, 0], [0.69, 0, 4.19]]}, {"site": "F1", "mean": -1.17, "tensor": [[-1.94, 0, 0.21], [0, -0.59, 0], [0.28, 0, -0.98]]}, {"site": "F2", "mean": -1.15, "tensor": [[-0.73, 0.06, -0.26], [0.11, -1.43, 0.64], [-0.3, 0.66, -1.28]]}]}, "structure": {"cell": {"a": 6.744, "b": 7.621, "c": 4.789, "beta": 101.02}, "sites": [["Ba", "2a", 0, 0, 0], ["W", "2d", 0, 0.5, 0.5], ["F", "4i", 0.2111, 0, 0.5643], ["F", "8j", 0.1077, 0.3231, 0.7836]], "relaxed_in": "r²SCAN+U (U = 3 eV on W)", "starting_structure": "a calculated one, made by putting other elements into a structure from the Materials Project or the Crystallography Open Database and relaxing it with the learned potential PET-OMat"}, "ground_state": {"method": "r²SCAN+U", "program": "dft", "energy_above_hull_meV_per_atom": 0, "magnetic_order": "ferromagnetic", "kind_of_order_is_decided_in_this_method": false}, "notes_on_the_results": {"notes": ["The structure's stability wasn't tested in HSE06. In r²SCAN+U a vibration at Γ is imaginary, at 53i cm⁻¹.", "The remaining notes are on the crystal's structure and ground state.", "The crystal's relaxation began in space group R-3m with 8 atoms in the primitive cell, and didn't keep that symmetry.", "Learned potentials relaxed some other structures of this formula and put them higher, and DFT didn't calculate them, so one may still be lower.", "The lowest calculated mixture of competing phases rests on the fitted energy of W, with which that metal's compounds are usually off by 0.1 eV for each of its atoms, and seldom by over 0.3. Alloys and other metal-rich compounds of W are left out in r²SCAN+U, and one of them might lower the mixture.", "The magnetic order is undecided, since the lowest states are too close to rank with confidence.", "The gap depends on the order: in r²SCAN+U and on the same k-points, another state, with opposed spins and no net moment, has a gap that is 0.05 eV wider."]}, "run_times": {"this_property": ["HSE06 single point (8 atoms, 40 k-points, spin-polarised): 62 s on 16 vCPUs (AMD EPYC).", "HSE06 DFPT permittivity and Born charges with their ground state (8 atoms, 40 k-points, further k-points of its own for the field's response, spin-polarised): 2.4 min on 16 vCPUs (AMD EPYC).", "Together these used 55 vCPU-minutes."]}}